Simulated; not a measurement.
{"formula": "SrYAuSe3", "space_group": "Cmcm", "property": "effective masses", "method": {"name": "r²SCAN+rVV10 without spin–orbit coupling or phonons, as the bare bands' conductivity masses, averaged over each edge's carriers at 300 K", "program": "The DFT code and BoltzTraP2 26.3.1", "known_error": "In our tests against HSE06 with spin–orbit coupling, r²SCAN's mean masses were 8% off for the electrons of 12 semiconductors and 13% off for the holes of nine, which were mostly too light."}, "notes": ["A carrier's mass is the harmonic mean over directions.", "The distance to the next band is the least at one k-point, among the states within 0.1 eV of the edge.", "Spin–orbit coupling on its heavy atoms can change the masses markedly.", "The remaining notes are on the crystal's structure and ground state.", "The gap in r²SCAN+rVV10 is typically 20 to 30% too narrow, by our tests."], "values": {"electron_mass_mₑ": 0.5, "electron_masses_by_direction_mₑ": {"along a": 0.38, "along b": 0.58, "along c": 0.63}, "electron_density_of_states_mass_mₑ": 0.5, "effective_density_of_conduction_states_at_300_K_per_cm3": 8.9e+18, "conduction_bottom_at": "Γ", "distance_to_the_next_conduction_band_eV": 0.14, "hole_mass_mₑ": 0.64, "hole_masses_by_direction_mₑ": {"along a": 0.32, "along c": 0.98, "along b": 1.8}, "hole_density_of_states_mass_mₑ": 0.78, "effective_density_of_valence_states_at_300_K_per_cm3": 1.7e+19, "valence_top_at": "Γ", "distance_to_the_next_valence_band_eV": 0.02}, "structure": {"cell": {"a": 4.124, "b": 13.713, "c": 10.616}, "sites": [["Sr", "4c", 0, 0.2426, 0.25], ["Y", "4a", 0, 0, 0], ["Au", "4c", 0, 0.5334, 0.25], ["Se", "4c", 0, 0.9109, 0.25], ["Se", "8f", 0, 0.3566, 0.5533]], "relaxed_in": "r²SCAN+rVV10", "starting_structure": "a calculated one from the Alexandria database"}, "ground_state": {"method": "r²SCAN+rVV10", "program": "dft", "energy_above_hull_meV_per_atom": 50, "magnetic_order": "none"}, "run_times": {"this_property": ["r²SCAN+rVV10 single point with band energies, 6 runs (12 atoms, 48 k-points): from 9 s (bands at 42 k-points) to 29 s (bands at 320 k-points) on 16 vCPUs (AMD EPYC), summing to 1.9 min.", "BoltzTraP2, band interpolation and Boltzmann transport (12 atoms, 5 bands, 525 irreducible k-points): 9 s on 4 vCPUs (AMD EPYC).", "Together these used 30 vCPU-minutes."]}}